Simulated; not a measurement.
{"formula": "Ge3N4", "space_group": "P31c", "property": "lattice thermal conductivity", "of": {"temperature_K": 300}, "method": {"name": "the phonons' Boltzmann equation with three-phonon, four-phonon and isotope scattering, and wave-like tunnelling between branches, on forces from r²SCAN", "program": "The DFT code, phono3py 4.13 and FourPhonon 1.3, with our own scripts for the force constants", "known_error": "In our test of r²SCAN near 300 K on 44 crystals that are bonded in three dimensions, it lay typically 13% above single crystals' measured values and 50% above polycrystals', and one in ten was off by a factor of 2."}, "notes": ["The conductivity is a mean over directions, for the perfect lattice as it is at 0 K, whether or not that survives to this temperature.", "The force constants were fitted to the forces in 50 randomly displaced supercells, with Born charges found by perturbation theory with r²SCAN.", "The strongest bonds set the cubic forces' share, which says little of a loosely held atom.", "The carriers' medians are weighted by the heat that each mode carries, and that of the free path needn't be the product of the other two. These medians follow whichever modes still carry the heat, so more scattering can raise them.", "Branches are counted from the lowest at each wavevector.", "The phonons' mesh has 225 wavevectors, and a listed mode's share of the heat is that of all its equivalent wavevectors together. The modes nearest Γ also stand for the longer waves that the mesh misses, so their shares, and those of the lowest frequencies, depend on the mesh.", "Tunnelling between branches is in the conductivity, and is left out of the shares of the heat and of the medians.", "The grains' walls are taken to scatter every phonon. The values by axis within one grain have the bulk crystal's tunnelling.", "An element's sites are numbered in the order in which the structure lists them.", "Wavevectors q are in the reciprocal axes of the conventional cell.", "The remaining notes are on the crystal's structure and ground state.", "The gap in r²SCAN is typically 20 to 30% too narrow, by our tests."], "values": {"conductivity_W_per_m_K": 45, "conductivity_by_axis_W_per_m_K": {"a": 39, "b": 39, "c": 59}, "isotopically_pure_conductivity_W_per_m_K": 49, "conductivity_in_100_nm_grains_W_per_m_K": 14, "conductivity_by_axis_within_one_100_nm_grain_W_per_m_K": {"a": 10, "b": 10, "c": 22}, "frequency_below_which_heat_is_carried_in_100_nm_grains_cm-1": {"50%": 121, "90%": 292}, "percent_of_heat_by_the_lowest_three_branches_in_100_nm_grains": 47, "lattice_thermal_diffusivity_mm2_per_s": 21, "isochoric_heat_capacity_MJ_per_m3_K": 2.19, "heat_carriers": {"median_free_path_nm": 350, "median_speed_km_per_s": 4.0, "median_lifetime_ps": 74, "percent_of_heat_capacity_that_carries_half_the_heat": 0.7}, "frequency_below_which_heat_is_carried_cm-1": {"50%": 74, "90%": 188}, "percent_of_heat_by_frequency_cm-1": {"0 to 50": 26, "50 to 100": 45, "100 to 150": 15, "150 to 200": 5, "200 to 250": 3, "250 to 300": 3, "over 300": 3}, "percent_of_heat_by_branch": {"1": 29, "2": 30, "3": 19, "4": 2, "5": 3, "6": 3, "7 to 84": 14}, "modes_that_carry_the_most_heat": [{"branch": 3, "at": "q = (1/5, 0, 1/9)", "equivalent_wavevectors": 12, "frequency_cm-1": 84, "speed_km_per_s": 7.0, "lifetime_ps": 57, "percent_of_heat": 6.4}, {"branch": 1, "at": "q = (1/5, 0, 1/9)", "equivalent_wavevectors": 12, "frequency_cm-1": 46, "speed_km_per_s": 4.0, "lifetime_ps": 170, "percent_of_heat": 6.4}, {"branch": 2, "at": "q = (1/5, 0, 0)", "equivalent_wavevectors": 6, "frequency_cm-1": 41, "speed_km_per_s": 4.2, "lifetime_ps": 240, "percent_of_heat": 6.1}, {"branch": 2, "at": "q = (1/5, 0, 1/9)", "equivalent_wavevectors": 12, "frequency_cm-1": 51, "speed_km_per_s": 4.4, "lifetime_ps": 140, "percent_of_heat": 6.1}, {"branch": 3, "at": "q = (1/5, 0, 0)", "equivalent_wavevectors": 6, "frequency_cm-1": 72, "speed_km_per_s": 7.2, "lifetime_ps": 78, "percent_of_heat": 5.7}, {"branch": 1, "at": "q = (1/5, 0, 0)", "equivalent_wavevectors": 6, "frequency_cm-1": 37, "speed_km_per_s": 3.8, "lifetime_ps": 260, "percent_of_heat": 5.2}, {"branch": 1, "at": "q = (0, 0, 1/9)", "equivalent_wavevectors": 2, "frequency_cm-1": 26, "speed_km_per_s": 4.1, "lifetime_ps": 570, "percent_of_heat": 2.9}, {"branch": 2, "at": "q = (0, 0, 1/9)", "equivalent_wavevectors": 2, "frequency_cm-1": 26, "speed_km_per_s": 4.1, "lifetime_ps": 570, "percent_of_heat": 2.9}], "heat_capacity_weighted_anharmonic_linewidth_percent_of_frequency": 0.21, "cubic_forces_at_classical_thermal_displacements_percent_of_harmonic": 13, "four_phonon_percent_of_heat_carrying_phonons_scattering": 3, "tunnelling_percent_of_conductivity": 1}, "structure": {"cell": {"a": 8.215, "c": 5.94}, "sites": [["Ge", "6c", 0.0823, 0.5115, 0], ["Ge", "6c", 0.0859, 0.8326, 0.2963], ["N", "2a", 0, 0, 0.2972], ["N", "2b", "1/3", "2/3", 0.9391], ["N", "6c", 0.0032, 0.6835, 0.0428], ["N", "6c", 0.0447, 0.3884, 0.2722]], "relaxed_in": "r²SCAN", "starting_structure": "a calculated one from the Materials Project"}, "ground_state": {"method": "r²SCAN", "program": "dft", "energy_above_hull_meV_per_atom": 0, "magnetic_order": "none"}, "notes_on_the_results": {"notes": ["The conductivity would be 3% higher without four-phonon scattering, and 1% lower in the relaxation-time approximation.", "Our own correction for the longest sound waves, which phono3py's mesh samples poorly, gives 17% of the conductivity.", "By the fitted force constants, the lowest optical mode at Γ is 118 cm⁻¹, with 80% of its kinetic energy on Ge (51% on Ge1 and 29% on Ge2) and 20% on N (12% on N3); and the lowest mode of the waves that double the cell, at M, is 78 cm⁻¹, with 80% of its kinetic energy on Ge (45% on Ge2 and 35% on Ge1) and 20% on N.", "A separate calculation of its harmonic spectrum, by frozen waves, found no imaginary mode at its own wavevectors."]}, "run_times": {"this_property": ["Drawing of randomly displaced supercells: 3 s on 4 vCPUs (Intel Xeon).", "r²SCAN single point, 52 runs: from 7 s (112 atoms, 2 k-points) to 41 s (140 atoms, 2×2×2 k-mesh) on 16 vCPUs (AMD EPYC), summing to 17 min.", "r²SCAN single point, 2 runs (84 atoms, 2 k-points): 16 to 18 s each on 4 vCPUs (AMD EPYC).", "r²SCAN DFPT permittivity and Born charges with their ground state (28 atoms, 80 k-points, further k-points of its own for the field's response): 53 s on 16 vCPUs (AMD EPYC).", "phono3py and FourPhonon, phonon Boltzmann transport with three-phonon scattering and randomly sampled four-phonon processes, after a fit of force constants to given forces (28 atoms, 225 three-phonon q-points): 5.7 min on 16 vCPUs (AMD EPYC).", "Together these used 6.2 vCPU-hours."]}}